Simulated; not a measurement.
{"formula": "CsLuCuSe3", "space_group": "P2_1/m", "property": "Bader charges", "method": {"name": "r²SCAN+rVV10, with Bader's analysis of the density", "program": "our DFT code", "known_error": "In our tests on over 100 crystals, our DFT code's and VASP's mean charges of an element differed by 0.01 e in the median, and by about 0.3 e at most, in perchlorates, where our DFT code's match a calculation with all the electrons."}, "notes": ["Sites are numbered by element in the order of the structure's list, and are given only where an element's atoms differ by 0.05 e or more.", "A Bader charge is not an oxidation state: in a salt it's usually smaller, and in an alloy it also counts how the atoms share the space.", "Our own script averages the atoms' charges, and gives any maximum of the density on a bond between two like atoms of a non-metal or metalloid to those atoms.", "Electrons between the atoms, as in an electride, count as an atom's unless the density has a maximum there."], "values": {"mean_charges_e": {"Cs": 0.8, "Lu": 1.89, "Cu": 0.45, "Se": -1.05}, "charges_of_unlike_sites_e": {"Se1": -1.11, "Se2": -1.25, "Se3": -0.78}, "mean_basin_volumes_Å3": {"Cs": 36.6, "Lu": 14.3, "Cu": 13.6, "Se": 34.4}}, "structure": {"cell": {"a": 9.538, "b": 3.994, "c": 9.893, "beta": 113.21}, "sites": [["Cs", "2e", 0.2211, 0.25, 0.2538], ["Lu", "2e", 0.6755, 0.25, 0.1371], ["Cu", "2e", 0.0805, 0.25, 0.6081], ["Se", "2e", 0.122, 0.25, 0.8644], ["Se", "2e", 0.517, 0.25, 0.8353], ["Se", "2e", 0.8124, 0.25, 0.4505]], "relaxed_in": "r²SCAN+rVV10", "starting_structure": "a calculated one from the Open Quantum Materials Database"}, "ground_state": {"method": "r²SCAN+rVV10", "program": "our DFT code", "energy_above_hull_meV_per_atom": 36, "magnetic_order": "none"}, "notes_on_the_results": {"notes": ["The basins leave out 3% of the cell, where the density is under 0.001 electrons per bohr³."]}, "run_times": {"this_property": ["Our DFT code, r²SCAN+rVV10 single point with Bader charges (12 atoms, 270 k-points): 48 s on 16 vCPUs (Intel Xeon)."]}}